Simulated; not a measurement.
{"formula": "Y4TiSi2O9F6", "space_group": "Cmcm", "property": "lattice thermal conductivity", "of": {"temperature_K": 600}, "method": {"name": "the phonons' Boltzmann equation with three-phonon, four-phonon and isotope scattering, and wave-like tunnelling between branches, on forces from r²SCAN", "program": "The DFT code, phono3py 4.13 and FourPhonon 1.3, with our own scripts for the force constants", "known_error": "In our test of r²SCAN near 300 K on 7 crystals with such strongly damped phonons, it was typically a factor of 1.4 from the measured value, and mostly too low."}, "notes": ["The crystal is taken as perfectly ordered, and any mixing of its elements on one kind of site, as in a solid solution, would usually lower the conductivity, and greatly if their masses differ widely.", "The conductivity is a mean over directions, for the perfect lattice as it is at 0 K, whether or not that survives to this temperature.", "The force constants were fitted to the forces in 36 randomly displaced supercells, with Born charges found by perturbation theory with r²SCAN.", "The strongest bonds set the cubic forces' share, which says little of a loosely held atom.", "The carriers' medians are weighted by the heat that each mode carries, and that of the free path needn't be the product of the other two. These medians follow whichever modes still carry the heat, so more scattering can raise them.", "Branches are counted from the lowest at each wavevector.", "The phonons' mesh has 90 wavevectors, and a listed mode's share of the heat is that of all its equivalent wavevectors together. The modes nearest Γ also stand for the longer waves that the mesh misses, so their shares, and those of the lowest frequencies, depend on the mesh.", "Tunnelling between branches is in the conductivity, and is left out of the shares of the heat and of the medians.", "An element's sites are numbered in the order in which the structure lists them.", "Wavevectors q are in the reciprocal axes of the conventional cell.", "The remaining notes are on the crystal's structure and ground state.", "In a wide-gap oxide of Ti, V, Nb, Ta, Mo or W, the gap in r²SCAN is typically 0 to 15% below the measured edge of absorption, by our tests."], "caution": "Some of these results are doubtful; see the notes after them.", "structure": {"cell": {"a": 14.89, "b": 10.583, "c": 7.05}, "sites": [["Y", "8g", 0.1301, 0.2071, 0.25], ["Y", "8g", 0.1462, 0.5645, 0.25], ["Ti", "4a", 0, 0, 0], ["Si", "8g", 0.157, 0.8797, 0.25], ["O", "4c", 0, 0.0631, 0.25], ["O", "8g", 0.2086, 0.0147, 0.25], ["O", "8g", 0.2189, 0.7533, 0.25], ["O", "16h", 0.0942, 0.1268, 0.5573], ["F", "4c", 0, 0.3042, 0.25], ["F", "4c", 0, 0.5898, 0.25], ["F", "16h", 0.1417, 0.3873, 0.0618]], "relaxed_in": "r²SCAN", "starting_structure": "a calculated one from the Materials Project"}, "values": {"conductivity_W_per_m_K": 2.5, "conductivity_by_axis_W_per_m_K": {"a": 2.5, "b": 2.3, "c": 2.9}, "isotopically_pure_conductivity_W_per_m_K": 2.5, "conductivity_in_100_nm_grains_W_per_m_K": 2.2, "conductivity_by_axis_within_one_100_nm_grain_W_per_m_K": {"a": 2.2, "b": 2.0, "c": 2.5}, "frequency_below_which_heat_is_carried_in_100_nm_grains_cm-1": {"50%": 74, "90%": 343}, "percent_of_heat_by_the_lowest_three_branches_in_100_nm_grains": 64, "lattice_thermal_diffusivity_mm2_per_s": 0.85, "isochoric_heat_capacity_MJ_per_m3_K": 3.0, "heat_carriers": {"median_free_path_nm": 16, "median_speed_km_per_s": 3.1, "median_lifetime_ps": 3.9, "percent_of_heat_capacity_that_carries_half_the_heat": 0.51}, "frequency_below_which_heat_is_carried_cm-1": {"50%": 70, "90%": 260}, "percent_of_heat_by_frequency_cm-1": {"0 to 100": 76, "100 to 200": 11, "200 to 300": 4, "300 to 400": 2, "400 to 500": 2, "500 to 600": 1, "over 600": 4}, "percent_of_heat_by_branch": {"1": 26, "2": 26, "3": 17, "4": 2, "5": 4, "6": 1, "7 to 132": 23}, "modes_that_carry_the_most_heat": [{"branch": 3, "at": "q = (1/3, 0, 0)", "equivalent_wavevectors": 2, "frequency_cm-1": 59, "speed_km_per_s": 7.5, "lifetime_ps": 6.0, "percent_of_heat": 4.5}, {"branch": 2, "at": "q = (1/3, 1/3, 0)", "equivalent_wavevectors": 4, "frequency_cm-1": 57, "speed_km_per_s": 4.4, "lifetime_ps": 6.2, "percent_of_heat": 3.9}, {"branch": 3, "at": "q = (0, 0, 1/5)", "equivalent_wavevectors": 2, "frequency_cm-1": 71, "speed_km_per_s": 6.6, "lifetime_ps": 4.6, "percent_of_heat": 3.7}, {"branch": 2, "at": "q = (1/3, 0, 1/5)", "equivalent_wavevectors": 4, "frequency_cm-1": 54, "speed_km_per_s": 4.6, "lifetime_ps": 5.8, "percent_of_heat": 3.6}, {"branch": 1, "at": "q = (1/3, 1/3, 1/5)", "equivalent_wavevectors": 8, "frequency_cm-1": 62, "speed_km_per_s": 3.8, "lifetime_ps": 4.5, "percent_of_heat": 3.6}, {"branch": 1, "at": "q = (0, 0, 1/5)", "equivalent_wavevectors": 2, "frequency_cm-1": 26, "speed_km_per_s": 2.8, "lifetime_ps": 25, "percent_of_heat": 3.6}, {"branch": 3, "at": "q = (0, 1/3, 0)", "equivalent_wavevectors": 2, "frequency_cm-1": 75, "speed_km_per_s": 6.5, "lifetime_ps": 3.5, "percent_of_heat": 3.2}, {"branch": 2, "at": "q = (0, 1/3, 1/5)", "equivalent_wavevectors": 4, "frequency_cm-1": 60, "speed_km_per_s": 3.9, "lifetime_ps": 6.1, "percent_of_heat": 3.0}], "heat_capacity_weighted_anharmonic_linewidth_percent_of_frequency": 4.2, "cubic_forces_at_classical_thermal_displacements_percent_of_harmonic": 20, "four_phonon_percent_of_heat_carrying_phonons_scattering": 12, "tunnelling_percent_of_conductivity": 32}, "ground_state": {"method": "r²SCAN", "program": "dft", "energy_above_hull_meV_per_atom": 0, "magnetic_order": "none"}, "notes_on_the_results": {"notes": ["The conductivity would be 11% higher without four-phonon scattering, and unchanged in the relaxation-time approximation.", "Our own correction for the longest sound waves, which phono3py's mesh samples poorly, gives 14% of the conductivity.", "The grains' walls are taken to scatter every phonon. The conductivity in grains includes 0.82 W/(m K) of tunnelling, which was calculated again with the walls' scattering added to the modes' widths. The values by axis within one grain include tunnelling.", "Tunnelling isn't calculated again for the mean values without four-phonon scattering and with one isotope of each element, but is held at 0.82 W/(m K).", "By the fitted force constants, the lowest optical mode at Γ is 82 cm⁻¹, moving the atoms mostly along c, with 80% of its kinetic energy on Y (63% on Y2 and 17% on Y1) and 17% on F (17% on F3); and the lowest mode of the waves that double the cell, at the zone-boundary point q = (1, 0, 0), is 40 cm⁻¹, moving the atoms mostly along c, with 36% of its kinetic energy on Y (20% on Y1 and 16% on Y2), 29% on F (16% on F3 and 13% on F1) and 20% on O. A mode can be low because its atoms are heavy, so these shares needn't show which atom is held most loosely.", "At 600 K its phonons are strongly damped. Heat then also shifts their frequencies, which is left out, and can change the value by a third or more.", "A separate calculation of its harmonic spectrum, by frozen waves, found no imaginary mode at its own wavevectors."]}, "run_times": {"this_property": ["Drawing of randomly displaced supercells: 4 s on 4 vCPUs (AMD EPYC).", "r²SCAN single point, 40 runs: from 19 s (220 atoms, 1 k-point) to 44 s (176 atoms, 4 k-points) on 16 vCPUs (AMD EPYC), summing to 20 min.", "r²SCAN DFPT permittivity and Born charges with their ground state (44 atoms, 24 k-points, further k-points of its own for the field's response): 44 s on 16 vCPUs (AMD EPYC).", "phono3py and FourPhonon, phonon Boltzmann transport with three-phonon scattering and randomly sampled four-phonon processes, after a fit of force constants to given forces (44 atoms, 90 three-phonon q-points): 8.6 min on 16 vCPUs (Intel Xeon).", "Together these used 7.9 vCPU-hours."]}}